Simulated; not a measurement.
{"formula": "MoTe2O7", "space_group": "P2_1/c", "property": "surface energy and band edges", "of": {"face": "(0 1 1)", "termination": "half a plane of O, with Te at 0.68 Å beneath it as cut"}, "method": {"name": "r²SCAN on a slab, with HSE06 for the band edges that are marked so", "program": "dft", "known_error": "In our tests on ten faces, ionisation energies were on average 0.4 eV off in HSE06 and 0.8 in r²SCAN, and up to 1.1 and 1.7 too low (MgO), and seven faces' affinities 0.3 and 0.4 eV off on average, and up to 0.9 and 1.2; the surface energy is untested."}, "notes": ["The band edges are the crystal's own, and leave out the face's states in the gap.", "The cut leaves half of one plane on each side, and a face that ends in a whole plane can have very different values.", "The cut breaks 5.1 Te–O (2.04 to 2.11 Å) bonds per nm², for the two new faces together.", "The slab is bare and stoichiometric. A learned potential (PET-OMat) chose its cut and starting positions, from which r²SCAN relaxed it, with its middle held. A reconstruction may have been missed.", "The values leave out spin–orbit coupling.", "The remaining notes are on the crystal's structure and ground state.", "In a wide-gap oxide of Ti, V, Nb, Ta, Mo or W, the gap in r²SCAN is typically 0 to 15% below the measured edge of absorption, by our tests."], "values": {"surface_energy_J_per_m2": 0.38, "ionisation_energy_eV": 7.92, "electron_affinity_eV": 4.77, "ionisation_energy_hse06_eV": 8.51, "electron_affinity_hse06_eV": 4.47, "gap_at_face_eV": 2.74, "filled_surface_states_above_valence_top_eV": 0.41, "tensile_surface_stress_averaged_over_directions_N_per_m": 0.3, "outer_atoms_move_out_from_slab_middle_A": {"O": 0.16}}, "structure": {"cell": {"a": 4.32, "b": 8.768, "c": 15.916, "beta": 95.76}, "sites": [["Mo", "4e", 0.1236, 0.1348, 0.0679], ["Te", "4e", 0.1597, 0.5379, 0.7747], ["Te", "4e", 0.3007, 0.7008, 0.1096], ["O", "4e", 0.0302, 0.6053, 0.55], ["O", "4e", 0.0333, 0.1742, 0.5635], ["O", "4e", 0.0604, 0.1016, 0.1845], ["O", "4e", 0.0939, 0.1461, 0.356], ["O", "4e", 0.4212, 0.6579, 0.6945], ["O", "4e", 0.4267, 0.5256, 0.1898], ["O", "4e", 0.4808, 0.6267, 0.4322]], "relaxed_in": "r²SCAN", "starting_structure": "a measured one from the Crystallography Open Database", "slab": {"atoms": 120, "thickness_A": 23.0, "surface_cell": {"a": 4.32, "b": 18.17, "gamma": 85.0}}}, "ground_state": {"method": "r²SCAN", "program": "dft", "energy_above_hull_meV_per_atom": 0, "magnetic_order": "none"}, "run_times": {"this_property": ["The learned potential PET-OMat, first guess at the structure, which DFT may not use (40 atoms): 14 s on 4 vCPUs (AMD EPYC).", "The learned potential PET-OMat, screening and relaxations of candidate slabs, 4 runs: from 2.2 min (at most 128 atoms, 1 face) to 16 min (at most 128 atoms, 13 faces) on 16 vCPUs, summing to 30 min.", "r²SCAN relaxation in a fixed cell (40 atoms, 8 k-points, cell with vacuum, 8 steps): 54 s on 4 vCPUs (Intel Xeon 6975P-C).", "r²SCAN single point, 3 runs (40 atoms): from 21 s (30 k-points) to 51 s (15 k-points, cell with vacuum) on 4 vCPUs, summing to 1.7 min.", "r²SCAN relaxation in a fixed cell, 5 runs (cell with vacuum): from 40 s (80 atoms, 4 k-points, 8 steps) to 2.4 min (120 atoms, 8 k-points, 5 steps) on 16 vCPUs (Intel Xeon), summing to 6.9 min.", "r²SCAN single point, 8 runs: from 10 s (40 atoms, 30 k-points) to 2.1 min (120 atoms, 10 k-points, cell with vacuum) on 16 vCPUs (Intel Xeon), summing to 6.5 min.", "r²SCAN single point (40 atoms, 6 k-points, cell with vacuum): 26 s on 4 vCPUs (Intel Xeon).", "r²SCAN single point with band energies, 4 runs: from 7 s (40 atoms, 20 k-points, bands at 1 k-point) to 7.9 min (120 atoms, 10 k-points, bands at 26 k-points, cell with vacuum) on 16 vCPUs, summing to 11 min.", "r²SCAN single point with band energies (40 atoms, 18 k-points, bands at 1 k-point): 19 s on 4 vCPUs (Intel Xeon).", "HSE06 single point with band energies (40 atoms, 18 k-points, bands at 3 k-points): 40 s on 32 vCPUs (Intel Xeon).", "HSE06 single point, 3 runs (cell with vacuum): from 49 s (40 atoms, 6 k-points) to 3.0 min (80 atoms, 3 k-points) on 16 vCPUs (Intel Xeon), summing to 6.2 min.", "Together these used 17 vCPU-hours.", "These runs were for 3 cuts of its faces together."]}}